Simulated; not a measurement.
{"formula": "Ni7Rh2Pd", "space_group": "P-1", "property": "Bader charges", "method": {"name": "r²SCAN, with Bader's analysis of the density", "program": "our DFT code", "known_error": "In our tests on over 100 crystals, our DFT code's and VASP's mean charges of an element differed by 0.01 e in the median, and by about 0.3 e at most, in perchlorates, where our DFT code's match a calculation with all the electrons."}, "notes": ["Sites are numbered by element in the order of the structure's list, and are given only where an element's atoms differ by 0.05 e or more.", "A Bader charge is not an oxidation state: in a salt it's usually smaller, and in an alloy it also counts how the atoms share the space.", "Our own script averages the atoms' charges, and gives any maximum of the density on a bond between two like atoms of a non-metal or metalloid to those atoms.", "Electrons between the atoms, as in an electride, count as an atom's unless the density has a maximum there.", "The remaining notes are on the crystal's structure and ground state.", "r²SCAN can give a metal moments that are too large, or that the real one lacks, and can choose the wrong order."], "caution": "The crystal's structure or ground state is in some doubt; see the notes after the results.", "structure": {"cell": {"a": 4.401, "b": 4.458, "c": 6.748, "alpha": 102.91, "beta": 108.48, "gamma": 99.55}, "sites": [["Ni", "1a", 0, 0, 0], ["Ni", "2i", 0.1986, 0.5919, 0.1916], ["Ni", "2i", 0.396, 0.1901, 0.3934], ["Ni", "2i", 0.4011, 0.7036, 0.9031], ["Rh", "2i", 0.2133, 0.1086, 0.7123], ["Pd", "1g", 0, 0.5, 0.5]], "relaxed_in": "r²SCAN", "starting_structure": "a calculated one from the Alexandria database"}, "values": {"mean_charges_e": {"Ni": 0.11, "Rh": -0.25, "Pd": -0.3}, "charges_of_unlike_sites_e": {"Ni1": 0.09, "Ni2": 0.11, "Ni3": 0.15, "Ni4": 0.09}, "mean_basin_volumes_Å3": {"Ni": 10.8, "Rh": 14.3, "Pd": 14.2}}, "ground_state": {"method": "r²SCAN", "program": "our DFT code", "energy_above_hull_meV_per_atom": 35, "magnetic_order": "ferromagnetic"}, "notes_on_the_results": {"notes": ["The remaining notes are on the crystal's structure and ground state.", "The ground state leaves out spin–orbit coupling, which is strong on Rh, and can change or remove the moments, and with them the order and any gap."]}, "run_times": {"this_property": ["Our DFT code, r²SCAN single point with Bader charges (10 atoms, 847 k-points, spin-polarised): 4.1 min on 16 vCPUs (Intel Xeon)."]}}